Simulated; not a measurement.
{"formula": "TiVO4", "space_group": "C2/m", "property": "Bader charges", "method": {"name": "r²SCAN+U (U = 1.4 eV on Ti and 1 eV on V), with Bader's analysis of the density", "program": "our DFT code", "known_error": "In our tests on over 100 crystals, our DFT code's and VASP's mean charges of an element differed by 0.01 e in the median, and by about 0.3 e at most, in perchlorates, where our DFT code's match a calculation with all the electrons."}, "notes": ["Sites are numbered by element in the order of the structure's list, and are given only where an element's atoms differ by 0.05 e or more.", "A Bader charge is not an oxidation state: in a salt it's usually smaller, and in an alloy it also counts how the atoms share the space.", "Our own script averages the atoms' charges, and gives any maximum of the density on a bond between two like atoms of a non-metal or metalloid to those atoms.", "The remaining notes are on the crystal's structure and ground state.", "r²SCAN+U can choose the wrong magnetic order, or give one to a crystal that really has none.", "A U can give moments to a compound with one d electron that really has none, as it does the metal SrVO₃, and VO₂, whose ions really pair."], "caution": "The crystal's structure or ground state is in some doubt; see the notes after the results.", "values": {"mean_charges_e": {"Ti": 2.4, "V": 2.21, "O": -1.15}, "charges_of_unlike_sites_e": {"O1": -1.19, "O2": -1.01, "O3": -1.24, "O4": -1.18}, "mean_basin_volumes_Å3": {"Ti": 6.9, "V": 7.2, "O": 13.8}}, "structure": {"cell": {"a": 12.203, "b": 3.741, "c": 6.449, "beta": 106.91}, "sites": [["Ti", "4i", 0.1006, 0, 0.197], ["V", "4i", 0.1982, 0, 0.7809], ["O", "4i", 0.0576, 0, 0.8724], ["O", "4i", 0.1338, 0, 0.5147], ["O", "4i", 0.2614, 0, 0.1455], ["O", "4i", 0.3594, 0, 0.7855]], "relaxed_in": "r²SCAN+U (U = 1.4 eV on Ti and 1 eV on V)", "starting_structure": "a calculated one from the Alexandria database"}, "ground_state": {"method": "r²SCAN+U", "program": "our DFT code", "energy_above_hull_meV_per_atom": 2, "magnetic_order": "ferromagnetic", "kind_of_order_is_decided_in_this_method": false}, "notes_on_the_results": {"notes": ["The remaining notes are on the crystal's structure and ground state.", "The magnetic order is undecided, since the lowest states are too close to rank with confidence."]}, "run_times": {"this_property": ["Our DFT code, r²SCAN+U single point with Bader charges (12 atoms, 288 k-points, spin-polarised): 13 s on 16 vCPUs (AMD EPYC)."]}}